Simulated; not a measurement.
{"formula": "PbWO4", "space_group": "I4_1/a", "property": "relaxed structure and ground state", "method": {"name": "vdW-DF-cx", "program": "VASP 6.6.1", "in_general": "The crystal is relaxed with density functional theory in VASP, a plane-wave PAW code, using vdW-DF-cx, a nonlocal van der Waals functional, with spin. DFT starts from a learned potential's guess (PET-MAD or PET-OMat) where that lies near the starting structure, and from the starting structure too where the guess goes far. A few collinear magnetic orders are tried wherever a moment survives, and the relaxation keeps the starting symmetry unless such an order lowers it. All this is at 0 K, for perfectly ordered crystals, without zero-point energy, spin–orbit coupling or a Hubbard U. VASP gives the energies, forces and stresses, and our own optimiser moves the atoms and the cell, with the stress corrected for the finite cutoff.", "caveats": ["Spin–orbit coupling, which is left out, may narrow this gap. In our tests on 186 insulators with lead, pooled over methods from PBE and r²SCAN to hybrids and G₀W₀, it took 0.3 eV off the gap in the median, and up to 1.4."]}, "values": {"volume_Å3_per_atom": 14.93, "density_g_per_cm3": 8.44, "formation_energy_eV_per_atom": -1.973, "band_gap_eV": 3.19, "least_direct_gap_eV": 3.31, "magnetic_order": "none"}, "structure": {"origin_choice": 2, "cell": {"a": 5.466, "c": 11.991}, "sites": [["Pb", "4a", 0, 0.25, 0.125], ["W", "4b", 0, 0.25, 0.625], ["O", "16f", 0.1442, 0.0173, 0.708]], "relaxed_in": "vdW-DF-cx", "starting_structure": "a measured one from the Crystallography Open Database", "before_relaxation": {"space_group": "I4_1/a", "origin_choice": 2, "cell": {"a": 5.432, "c": 12.048}, "sites": [["Pb", "4a", 0, 0.25, 0.125], ["W", "4b", 0, 0.25, 0.625], ["O", "16f", 0.1416, 0.0158, 0.7092]]}}, "measured": ["Measured at 290 K: a = 5.432 Å and c = 12.048 Å (Chipaux et al., Journal of Alloys and Compounds, 2001; COD 9009813). The relaxed volume is 0.8% larger. In the measured cell, the relaxed fractional coordinates put every atom within 0.03 Å of its measured place."], "notes_on_the_results": {"notes": ["Relaxed PbWO₄: space group I4_1/a, 12 atoms in the primitive cell, 14.93 Å³ per atom, 8.44 g/cm³", "Neighbours: Pb has 8 O (4 at 2.60 and 4 at 2.63 Å) [PbO₈ triangular dodecahedron]. W has 4 O at 1.80 Å [WO₄ tetrahedron]. O has 1 W at 1.80 Å and 2 Pb at 2.60 and 2.63 Å. The shortest Pb–W distance is 3.87 Å.", "Formation energy: −1.973 eV per atom, from fcc Pb (space group Fm-3m), bcc W (space group Im-3m) and O₂ molecules.", "Magnetism: no moments survive from a start with parallel spins.", "Band gap (vdW-DF-cx): 3.19 eV, indirect, from a point near k = (0.33, 0.39, 0) to a point near k = (0.48, 0.01, 0). The least direct gap is 3.31 eV, at a point near k = (0.46, 0, 0). Spin–orbit coupling, which is left out, may narrow this gap. In our tests on 186 insulators with lead, pooled over methods from PBE and r²SCAN to hybrids and G₀W₀, it took 0.3 eV off the gap in the median, and up to 1.4. Here k is in the reciprocal axes of the conventional cell."]}, "run_times": {"this_calculation": ["VASP, vdW-DF-cx single point (12 atoms, 32 k-points, spin-polarised, light settings): 70 s on 16 vCPUs (AMD EPYC).", "The learned potential PET-OMat, finite-difference Hessian to precondition DFT's relaxation, 2 runs (12 atoms): 9 to 11 s each on 4 vCPUs (AMD EPYC).", "VASP, vdW-DF-cx relaxation, 2 runs (12 atoms): 2.3 min (32 k-points, 4 steps) and 4.0 min (128 k-points, 3 steps) on 16 vCPUs (AMD EPYC).", "VASP, vdW-DF-cx single point with band energies (12 atoms, 75 k-points, bands at 86 k-points): 2.3 min on 16 vCPUs (AMD EPYC).", "Together these used 2.6 vCPU-hours."]}}